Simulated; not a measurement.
{"formula": "Ba2InSi", "space_group": "Amm2", "property": "magnetic moments under pressure", "method": {"name": "r²SCAN, from cells of slightly less and more volume with the shape and atoms relaxed, at 0 K", "program": "dft", "known_error": "In our tests of r²SCAN on three strongly magnetic metals, the net moment's fall with pressure was within 12% of the measured one in two of them, but three times too small in YFe₂, and in 29 crystals whose d ln m/d ln V was 1 or more, another meta-GGA found no magnetic order in half, and typically differed by a factor of two in the rest."}, "caution": "The crystal's structure or ground state is in some doubt; see the notes after the results.", "values": {"log_moment_slope_with_log_volume": -0.85, "hydrostatic_bulk_modulus_GPa": 28.6}, "structure": {"cell": {"a": 4.524, "b": 5.124, "c": 12.709}, "sites": [["Ba", "2a", 0, 0, 0], ["Ba", "2b", 0.5, 0, 0.2793], ["In", "2a", 0, 0, 0.6983], ["Si", "2b", 0.5, 0, 0.5714]], "relaxed_in": "r²SCAN", "starting_structure": "a calculated one from the Alexandria database"}, "ground_state": {"method": "r²SCAN", "program": "dft", "energy_above_hull_meV_per_atom": 43, "magnetic_order": "ferromagnetic", "kind_of_order_is_decided_in_this_method": false}, "notes_on_the_results": {"notes": ["With 2% less and more volume (steps of 0.02 in ln V), and the shape and atoms relaxed, in the same magnetic order, the pressure changes by +0.60 and −0.55 GPa, which is a bulk modulus of 28.6 GPa. Each 1% of volume changes a by 0.29%, b by 0.26% and c by 0.45%.", "The integral of the spin density's size, which is 0.14 μB per atom, changes by +1.45% when squeezed and by −1.95% when stretched, so d ln m/d ln V is −0.85. The net moment changes by +0.009 and −0.012 μB per formula unit.", "The remaining notes are on the crystal's structure and ground state.", "The magnetic order is undecided, since no order with opposed spins was tried. DFT often gives a metal weak moments that the real one lacks, so this one's may not be real."]}, "run_times": {"this_property": ["r²SCAN relaxation in a fixed cell, 8 runs (4 atoms, 1,440 k-points, spin-polarised): from 34 s (4 steps) to 63 s (3 steps) on 16 vCPUs, summing to 5.9 min."]}}